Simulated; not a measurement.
{"series": "the step X–H → bare X + H in a nearby bond, in a cell of charge +1 (X is the site's own atom), at the dangling bonds in a stack of HfO₂/SiO₂ on Si₀.₅Ge₀.₅(001)", "what_changes": "the site", "about": "These values are gathered from the members' own records, and the series may have further members that aren't given here. A pair of members is compared in the methods that have both. The methods disagree on it if two put it in opposite orders, each by more than any stated margin, and it's otherwise too close to tell if one is within that margin. Signs are counted likewise. A percentage is null where the mean size is within the margin. Agreement between methods doesn't show that they're right.", "quantities": [{"quantity": "the reverse barrier, in eV", "methods_and_checks": ["Plane-wave PAW DFT, with waves that fade out about a cutoff of 510 eV and end at 561, the one k-point (¼, ¼, ¼) and 0.01 eV of Gaussian smearing. A learned potential proposed each route, and r²SCAN and HSE06 each relaxed its ends and its elastic band, unless a member's note says otherwise. The other hybrids are single points on HSE06's path, and the other functionals on r²SCAN's. Each member has its own lowest route, so the partner atoms can differ, as well as what the series changes. A route has a start and an end. Each is this route's own local minimum, with the reactants or the products side by side, and their lowest form can lie well under it. Against 10 measured activation energies of H₂'s reaction with dangling bonds and of the H's loss, with zero-point terms, HSE06 was 0.35 eV off on average (16% of their size). That missed our marks, but beat predicting no change between like cases. The others' mean misses were: HISS 0.36 eV (17%), r²SCAN 0.39 eV (18%). At the Si and Ge of a channel, its barriers counted from H₂ in the gas were on average 0.33 eV too low (21%), and its energies to free an H atom 0.48 eV too high (18%). Some of the measured barriers count from H₂ dissolved in the oxide, which could move that first error by 0.1 eV (6%) either way. Those are all in Si, SiGe, SiC or SiO₂, and no other material's, passivant's or step's energy was checked. For HfO₂/SiO₂ on Si₀.₅Ge₀.₅(001), the HSE06 barrier for holes from amorphous HfO₂ into amorphous SiO₂, as a mean over its interfaces, is 0.54 eV (53%) under the median of 2 laboratories' measurements. For HfO₂/SiO₂ on Si₀.₅Ge₀.₅(001), the HSE06 barrier for electrons from Si₀.₅Ge₀.₅ into amorphous SiO₂, as a mean over its interfaces, is 0.75 eV (24%) under one laboratory's measurement. "], "members": [{"member": "a dangling bond on Si, backed by one Ge, one O and one Si, at H102, 0.7 Å into the Si₀.₅Ge₀.₅ from interface 1, the upper (001) face of Si₀.₅Ge₀.₅ under SiO₂", "HSE06": 0.81, "HISS": 0.94, "r²SCAN": 0.79}, {"member": "a dangling bond on Si, backed by one Ge, one O and one Si, at H114, 0.4 Å into the Si₀.₅Ge₀.₅ from interface 4, the lower (001) face of Si₀.₅Ge₀.₅ under SiO₂", "HSE06": 0.88, "HISS": 1.02, "r²SCAN": 0.87}, {"member": "a dangling bond on Si, backed by two Si and one Ge, at H104, 0.5 Å into the Si₀.₅Ge₀.₅ from interface 1, the upper (001) face of Si₀.₅Ge₀.₅ under SiO₂", "note": "The hybrids' values are single points on r²SCAN's path. In r²SCAN another route's end, with the products placed otherwise, lies 0.51 eV under this one's, so the barrier from there is that much higher. In HSE06, HISS and r²SCAN throughout the step a carrier stays in the stack's own bands, or on atoms further from the site, so the reacting atoms have another charge than the cell's, and the energies have no correction.", "HSE06": 0.64, "HISS": 0.74, "r²SCAN": 0.62}], "agreement": {"margin": 0.05, "all methods": {"on_each_member's_sign": {"agree": 3, "disagree": 0}, "on_each_pair's_order": {"agree": 3, "disagree": 0}}, "HISS against HSE06": {"on_each_member's_sign": {"agree": 3, "disagree": 0}, "on_each_pair's_order": {"agree": 3, "disagree": 0}, "mean_difference": 0.123, "mean_absolute_difference_as_percent_of_the_mean_size": 15.9, "mean_absolute_difference_in_changes_between_members_as_percent_of_their_mean_size": 16.7}, "r²SCAN against HSE06": {"on_each_member's_sign": {"agree": 3, "disagree": 0}, "on_each_pair's_order": {"agree": 3, "disagree": 0}, "mean_difference": -0.0167, "mean_absolute_difference_as_percent_of_the_mean_size": 2.1, "mean_absolute_difference_in_changes_between_members_as_percent_of_their_mean_size": 4.2}}}, {"quantity": "the top's height over the separated reactants, with the site neutral, any molecule in the gas and any carrier at the band edge of Si₀.₅Ge₀.₅, in eV", "methods_and_checks": ["Plane-wave PAW DFT, with waves that fade out about a cutoff of 510 eV and end at 561, the one k-point (¼, ¼, ¼) and 0.01 eV of Gaussian smearing. A learned potential proposed each route, and r²SCAN and HSE06 each relaxed its ends and its elastic band, unless a member's note says otherwise. The other hybrids are single points on HSE06's path, and the other functionals on r²SCAN's. Each member has its own lowest route, so the partner atoms can differ, as well as what the series changes. A route has a start and an end. Each is this route's own local minimum, with the reactants or the products side by side, and their lowest form can lie well under it. Against 10 measured activation energies of H₂'s reaction with dangling bonds and of the H's loss, with zero-point terms, HSE06 was 0.35 eV off on average (16% of their size). That missed our marks, but beat predicting no change between like cases. The others' mean misses were: HISS 0.36 eV (17%), r²SCAN 0.39 eV (18%). At the Si and Ge of a channel, its barriers counted from H₂ in the gas were on average 0.33 eV too low (21%), and its energies to free an H atom 0.48 eV too high (18%). Some of the measured barriers count from H₂ dissolved in the oxide, which could move that first error by 0.1 eV (6%) either way. Those are all in Si, SiGe, SiC or SiO₂, and no other material's, passivant's or step's energy was checked. For HfO₂/SiO₂ on Si₀.₅Ge₀.₅(001), the HSE06 barrier for holes from amorphous HfO₂ into amorphous SiO₂, as a mean over its interfaces, is 0.54 eV (53%) under the median of 2 laboratories' measurements. For HfO₂/SiO₂ on Si₀.₅Ge₀.₅(001), the HSE06 barrier for electrons from Si₀.₅Ge₀.₅ into amorphous SiO₂, as a mean over its interfaces, is 0.75 eV (24%) under one laboratory's measurement. "], "members": [{"member": "a dangling bond on Si, backed by one Ge, one O and one Si, at H102, 0.7 Å into the Si₀.₅Ge₀.₅ from interface 1, the upper (001) face of Si₀.₅Ge₀.₅ under SiO₂", "HSE06": 2.99, "HISS": 3.06, "r²SCAN": 3.09}, {"member": "a dangling bond on Si, backed by one Ge, one O and one Si, at H114, 0.4 Å into the Si₀.₅Ge₀.₅ from interface 4, the lower (001) face of Si₀.₅Ge₀.₅ under SiO₂", "HSE06": 3.0, "HISS": 3.07, "r²SCAN": 3.07}], "agreement": {"margin": 0.05, "all methods": {"on_each_member's_sign": {"agree": 2, "disagree": 0}, "on_each_pair's_order": {"agree": 0, "disagree": 0, "too_close_to_tell": 1}}, "HISS against HSE06": {"on_each_member's_sign": {"agree": 2, "disagree": 0}, "on_each_pair's_order": {"agree": 0, "disagree": 0, "too_close_to_tell": 1}, "mean_difference": 0.07, "mean_absolute_difference_as_percent_of_the_mean_size": 2.3, "mean_absolute_difference_in_changes_between_members_as_percent_of_their_mean_size": null}, "r²SCAN against HSE06": {"on_each_member's_sign": {"agree": 2, "disagree": 0}, "on_each_pair's_order": {"agree": 0, "disagree": 0, "too_close_to_tell": 1}, "mean_difference": 0.085, "mean_absolute_difference_as_percent_of_the_mean_size": 2.8, "mean_absolute_difference_in_changes_between_members_as_percent_of_their_mean_size": null}}}]}